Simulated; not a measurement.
{"formula": "TaV3Mo8", "space_group": "Cmmm", "property": "Bader charges", "method": {"name": "r²SCAN, with Bader's analysis of the density", "program": "our DFT code", "known_error": "In our tests on over 100 crystals, our DFT code's and VASP's mean charges of an element differed by 0.01 e in the median, and by about 0.3 e at most, in perchlorates, where our DFT code's match a calculation with all the electrons."}, "notes": ["Sites are numbered by element in the order of the structure's list, and are given only where an element's atoms differ by 0.05 e or more.", "A Bader charge is not an oxidation state: in a salt it's usually smaller, and in an alloy it also counts how the atoms share the space.", "Our own script averages the atoms' charges, and gives any maximum of the density on a bond between two like atoms of a non-metal or metalloid to those atoms.", "Electrons between the atoms, as in an electride, count as an atom's unless the density has a maximum there.", "The values leave out spin–orbit coupling."], "values": {"mean_charges_e": {"Ta": 0.6, "V": 0.55, "Mo": -0.28}, "charges_of_unlike_sites_e": {"Mo1": -0.15, "Mo2": -0.29, "Mo3": -0.34}, "mean_basin_volumes_Å3": {"Ta": 14.8, "V": 11.6, "Mo": 16.6}}, "structure": {"cell": {"a": 4.469, "b": 9.378, "c": 8.7}, "sites": [["Ta", "2a", 0, 0, 0], ["V", "2d", 0, 0, 0.5], ["V", "4j", 0, 0.3335, 0.5], ["Mo", "4i", 0, 0.3309, 0], ["Mo", "4l", 0, 0.5, 0.2571], ["Mo", "8n", 0, 0.1676, 0.2604]], "relaxed_in": "r²SCAN", "starting_structure": "a calculated one from the Alexandria database"}, "ground_state": {"method": "r²SCAN", "program": "our DFT code", "energy_above_hull_meV_per_atom": 41, "magnetic_order": "none"}, "run_times": {"this_property": ["Our DFT code, r²SCAN single point with Bader charges (12 atoms, 540 k-points): 23 s on 16 vCPUs (Intel Xeon)."]}}